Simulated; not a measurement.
{"film": "amorphous In–Ga oxide (In:Ga = 3:1)", "defect": "one H in an oxygen vacancy", "series": "Single H atoms in oxygen vacancies in amorphous In–Ga oxide (In:Ga = 3:1), from site to site", "method": "Plane-wave PAW DFT in our DFT code, at the one k-point (¼, ¼, ¼) and at the film's own fixed lattice. r²SCAN found the structures, with the middle of a smooth cutoff at 330 eV in the searches and then at 540 eV. HSE06, DD-PBE0 and HISS are single points at those structures, at 510 eV. DD-PBE0 has 1/ε∞ = 0.255 of exact exchange, by the film's calculated ε∞, and HISS is a double range-separated hybrid. An even number of electrons was relaxed without spin, and then tested for a lower magnetic state in r²SCAN, but in the hybrids only at saddles with a narrow gap. \"HSE06, relaxed\" is no single point, but has each structure converged again in HSE06. At each charge DFT relaxed starting structures about the site, and for a full shell that stayed there a learned potential proposed more. The lowest form at the site was taken, which needn't be the lowest in the cell. Where hops were searched, it then settled, step by step, into any lower minimum that it reaches with its electrons kept, either over less than 0.2 eV or, if that minimum is no hop away, by a way no higher than its lowest hop. Values are for the settled form unless they say otherwise. Only forms with the H on metal were searched, and a hydroxyl beside trapped electrons may lie lower. Further electrons count as the defect's if a metal within 4.2 Å of the H has a good share of them, so their trap may be a new bond beside it. Some starts at −1 moved metals or an O by 1 to 3 Å to make room for one, and how fast such a form arises is unknown. The learned potential followed up only the first round of those starts, and only where that gave a new or lower form. A formation energy has the Fermi level at the conduction edge, counts O from ½O₂ and H from ½H₂ at rest, and has Kumagai and Oba's correction for a charge's images. A level (q/q′) is the Fermi level at which those charges tie. Levels are counted from the same method's conduction edge in the perfect cell, with its atoms at rest, so a negative one is in the gap and a positive one in the band. That edge is at Γ, from a 2×2×2 mesh. Electrons that spread over more than a quarter of the atoms are the band's, and give no value. Atoms' shares and charges, lengths and harmonic wavenumbers are r²SCAN's. A free energy adds the ideal gas and three modes for each atom that comes or goes, and no other change in the film's vibrations or edges. To see whether the glass itself had relaxed, each full shell's form was undone, with any missing O put back in the best of up to 25 holes. A form one hop away wasn't, and may include such a gain. It's the end of one of the lowest few hops, and others may end lower. In, Ga and Zn count as bonded to O within 2.65, 2.35 and 2.5 Å, and to H within 2.45, 2.2 and 2.25. A bond to O is broken or made if it passes that by 0.15 Å on both sides. Coordinates are in Å from the O, the vacant site, the H or the middle of two H.", "film's_making": "The film is modelled by 8 cubic, periodic and stoichiometric cells of 180 atoms, with no surface and no hydrogen of their own. A learned potential cooled each from a melt, at 10 K/ps from 1,900 to 700 K, at no pressure. r²SCAN relaxed the cells to zero pressure, though a cube keeps a shear stress of about 1 GPa, and aged them: it put a vacancy (neutral, and +2) or a proton at each O, or a hydride beside each metal atom, relaxed, undid that and relaxed again, and kept any form that was over 0.04 eV lower with no O–O or metal–metal bond. A wider search can still find lower ones. A sputtered or ALD film isn't made so, and its structure may differ.", "known_errors": "At 34 sites r²SCAN's search was repeated with twice the effort and another seed. Of their 60 forms, 49 kept their energy within 0.05 eV. Seven came out lower, by up to 0.4 eV (about 30% of r²SCAN's gap), and four higher, by up to 0.75. Forms in five compositions were relaxed again in cells eight times as large, in r²SCAN at the lower cutoff and with no new search. Some bare vacancies then gave their electrons to the band, and fell by 0.4 to 1.5 eV (30% of r²SCAN's gap or more), so the small cell can hold forms that a film wouldn't. They were all three neutral ones whose filled level lay within 0.3 eV of the conduction edge, three of 13 from there to 0.7, and seven of nine at +1 within 0.6, but none of 13 deeper forms. With electrons kept at the defect, 39 levels moved by 0.05 eV (root mean square; 4% of that gap), and 81 formation energies by 0.06, but 20 others, in which more than five atoms move over 0.5 Å, by 0.18 (15%). At the same structures, 16 r²SCAN levels differed in VASP by 0.04 eV, and 40 formation energies by 0.07 (root mean squares; 3 and 5% of the gap). From each method's conduction edge, 29 levels lay on average 0.57 eV higher in r²SCAN than in the RPA with G₀W₀'s edge, and 0.40 higher in HSE06 (19 and 14% of G₀W₀'s gap). DD-PBE0's and HISS's differed from the RPA's by 2 and 5% of it (root mean squares), though their gaps are 17% wider. Those tests were made before starts that rearrange the film were added at −1. With about twice the starts, that form's energy then stayed within 0.05 eV at 11 of 16 sites, fell at two, by up to 0.7 eV (about half of r²SCAN's gap), and rose at three, by up to 0.5. In cells eight times as large, 20 forms with two electrons trapped beside one H were relaxed again too. Five of the nine whose filled level lay over r²SCAN's conduction edge or within 0.3 eV of it gave them to the band, but none of 11 deeper ones. With their electrons kept, their levels moved by 0.05 eV (root mean square; 3% of r²SCAN's gap). ", "lab_check": "We found no measured thermodynamic level or formation energy of this defect in an amorphous film, so those and their trends with composition are unchecked. In crystalline ZnO, r²SCAN makes H on an O site a shallow donor, as is observed. Five of hydrogen's harmonic wavenumbers in crystalline ZnO and In₂O₃ were 5.3% from measured ones in r²SCAN (root mean square, with the stretches' anharmonicity taken out), which just misses our bar of 5%. This defect's two were 8% low and 5% high. HSE06's gap of amorphous InGaZnO₄ is 21% under measured ones, and DD-PBE0's and HISS's are 8 to 9% over.", "cell": {"atoms": "In54 Ga18 O108", "side_Å": 13.21, "film's_density_g/cm³": 6.51}, "site": "cell 5, site 89 (In4), an O that was chosen at random, apart from its cell's others", "that_O_in_the_perfect_film": {"its_metals_(and_how_many_O_each_has)": "In at 2.15 Å (5 O), In at 2.16 Å (6 O), In at 2.17 Å (6 O), In at 2.21 Å (6 O)", "Bader_charge_e": -1.3, "electron's_potential_energy_over_the_mean_at_O_eV": -0.45, "atoms_within_3.5_Å_xyz": "O 0.00 0.00 0.00; In 1.03 -1.31 -1.36; In 1.02 1.37 1.32; In -1.64 1.11 -0.89; In -1.07 -1.14 1.57; O -0.77 2.60 0.60; O 0.40 -2.80 -0.16; O -2.64 0.34 1.05; O -0.51 0.75 2.86; O 2.93 -0.75 -0.58; O 2.22 2.36 -0.11; O -2.62 -0.37 -1.96; O 0.52 -2.06 2.58; O -0.75 1.91 -2.67; O 0.17 -0.98 -3.22; O -2.19 -2.58 0.44; O 2.69 0.27 2.21"}, "cell's_gap_eV": {"r²SCAN": 1.24, "HSE06": 2.21, "DD-PBE0": 2.95, "HISS": 3.14, "HSE06, relaxed": 2.24}, "calculated_static_permittivity_in_the_correction": 15.0, "charges": [{"charge": "+1", "starting_structures": "27", "hydrogen_is": "H on metal", "hydrogen": [{"nearest_O_Å": 2.604, "its_metals": "In at 1.97 Å (5 O), In at 2.12 Å (5 O), In at 2.38 Å (5 O)", "Bader_charge_e": -0.51}], "from_the_chosen_site_Å": 0.4, "film's_change": {"furthest_move": "O by 1.28 Å", "move_over_0.5_Å": "4 O, 1 In and 1 Ga", "bonds_broken": "5 In–O and 1 Ga–O", "bonds_made": "5 In–O and 1 Ga–O"}, "atoms_within_3.5_Å_xyz": "H 0.00 0.00 0.00; In 0.91 1.40 1.05; In -1.28 -0.95 1.39; In 0.97 -1.07 -1.89; O -0.78 2.48 0.11; O 0.27 -2.52 -0.66; In -2.02 1.32 -1.18; O -0.66 0.93 2.64; O -2.73 0.55 0.77; O 0.39 -1.89 2.20; O 2.82 -0.80 -0.70; O 1.50 0.80 -2.68; O 2.57 0.39 1.92; O 2.01 2.51 -0.48; O -2.30 -2.35 0.07", "H's_wavenumbers_cm⁻¹": [1119, 846, 689], "formation_energy_eV": {"r²SCAN": 3.69, "HSE06": 3.62, "DD-PBE0": 3.97, "HISS": 4.32, "HSE06, relaxed": 3.64}, "of_which_the_images'_correction_in_r²SCAN_eV": 0.07, "a_lower_form_one_hop_away": {"hop": "from H on metal to a hydroxyl", "barrier_in_r²SCAN_eV": 1.55, "formation_energy_eV": {"r²SCAN": 3.47, "HSE06": 3.38, "DD-PBE0": 3.73, "HISS": 4.3, "HSE06, relaxed": 3.4}}, "to_add_for_a_free_energy_eV": {"note": "Those two gases can't be in equilibrium together. In H₂, water sets a far lower potential for O, which wasn't calculated."}}, {"charge": "0", "starting_structures": "4, of which 4 gave electrons to the conduction band", "no_form": "r²SCAN found none here, and the hybrids weren't tried."}, {"charge": "−1", "starting_structures": "69, of which 45 gave electrons to the conduction band, 5 trapped their charge elsewhere in the film and 3 went to another place or bonding", "hydrogen_is": "H on metal", "hydrogen": [{"nearest_O_Å": 2.604, "its_metals": "In at 1.97 Å (4 O), In at 2.01 Å (5 O), In at 2.40 Å (5 O)", "Bader_charge_e": -0.52}], "trapped_electrons": {"of_the_highest_filled_level": "In with 4 O has 19% (and gains 0.62 e), In with 4 O has 17% (and gains 0.46 e)", "closest_of_those_metals": "In–In at 2.81 Å, against 3.46 in the perfect film"}, "from_the_chosen_site_Å": 0.3, "film's_change": {"furthest_move": "O by 1.04 Å", "move_over_0.5_Å": "2 O", "bonds_broken": "3 In–O", "bonds_made": "3 In–O"}, "atoms_within_3.5_Å_xyz": "H 0.00 0.00 0.00; In -0.94 -1.39 1.03; In 0.97 1.34 1.14; In -1.82 1.10 -1.11; In 1.34 -1.23 -1.73; O -0.86 2.43 0.33; O 0.31 -2.60 -0.51; O -2.60 0.08 0.80; O -0.49 0.72 2.67; O 2.12 2.26 -0.35; O 0.53 -2.10 2.30; O 2.86 -1.65 -0.16; O 2.63 0.21 2.03; In -2.12 1.81 1.97; O -2.62 -0.49 -2.16", "H's_wavenumbers_cm⁻¹": [1191, 914, 692], "trapped_electrons'_Kohn–Sham_level_eV": {"r²SCAN": 0.13, "HSE06": -0.38, "DD-PBE0": -1.06, "HISS": -0.87, "HSE06, relaxed": -0.52}, "formation_energy_eV": {"r²SCAN": 5.48, "HSE06": 5.06, "DD-PBE0": 4.77, "HISS": 5.14, "HSE06, relaxed": 5.01}, "of_which_the_images'_correction_in_r²SCAN_eV": 0.1, "to_add_for_a_free_energy_eV": {"for its H, against 0.05 bar of H₂": {"100 °C": 0.29}, "note": "Those two gases can't be in equilibrium together. In H₂, water sets a far lower potential for O, which wasn't calculated."}}], "level_(+1/−1)_from_the_conduction_edge_eV": {"r²SCAN": 0.89, "HSE06": 0.72, "DD-PBE0": 0.4, "HISS": 0.41, "HSE06, relaxed": 0.69}, "that_level_with_the_lower_forms_one_hop_away_eV": {"r²SCAN": 1.0, "HSE06": 0.84, "DD-PBE0": 0.52, "HISS": 0.42, "HSE06, relaxed": 0.81}, "stable_charge_at_the_conduction_edge,_before_any_hop": {"r²SCAN": "+1", "HSE06": "+1", "DD-PBE0": "+1", "HISS": "+1", "HSE06, relaxed": "+1"}, "those_methods_agree_on_it": true, "formation_energy_of_this_site's_vacancy_with_no_H,_before_any_settling_elsewhere,_by_charge_eV": {"+2": {"r²SCAN": 3.89, "HSE06": 3.95, "DD-PBE0": 4.62, "HISS": 5.12}, "0": {"r²SCAN": 4.23, "HSE06": 3.99, "DD-PBE0": 4.02, "HISS": 4.5, "HSE06, relaxed": 3.99}}, "energy_of_filling_it_from_H₂,_for_each_H,_with_electrons_at_the_conduction_edge_eV": {"from charge 0 to +1": {"r²SCAN": -0.54, "HSE06": -0.37, "DD-PBE0": -0.06, "HISS": -0.18, "HSE06, relaxed": -0.35}, "from charge +2 to +1": {"r²SCAN": -0.2, "HSE06": -0.33, "DD-PBE0": -0.66, "HISS": -0.8}}, "notes": ["At charge −1, in r²SCAN, the highest filled level lies over the conduction edge or within 0.3 eV of it, so in a larger cell the band may take its electrons.", "At charge −1, a start whose charge was trapped further off, and so doesn't count as this defect's, lay 0.7 eV lower in the search.", "At charge −1, a start in which the vacancy or its H went to another place or bonding lay 0.9 eV lower in the search."], "note_on_the_runs": "A run of rough relaxations has up to four, with the time of all and the steps of the longest.", "run_times": ["rough r²SCAN relaxations of a search, in our DFT code, 21 runs (180 atoms): 49 to 694 s each on 8 vCPUs (AMD EPYC).", "relaxations with a learned potential, and not DFT, 2 runs (180 atoms): 5 to 9 s each on one shared H100.", "rough r²SCAN relaxations of a search, in our DFT code, 20 runs (180 atoms): 148 to 2,065 s each on 4 vCPUs (AMD EPYC, Intel Xeon).", "r²SCAN relaxation and single point, in our DFT code, 2 runs (180 atoms): 217 to 245 s each on 8 vCPUs (AMD EPYC).", "single points in HSE06, DD-PBE0, HISS, with the search for lower states, in our DFT code, 2 runs (180 atoms): 44 to 52 s each on one H200.", "HSE06 relaxation and single point, in our DFT code, 2 runs (180 atoms): 23 to 26 s each on one H200.", "r²SCAN force constants by finite differences, in our DFT code, 3 runs (180 atoms): 240 to 338 s each on 8 vCPUs (AMD EPYC, Intel Xeon).", "single points in HSE06, DD-PBE0, HISS, with the search for lower states, in our DFT code (180 atoms): 2,904 s on 16 vCPUs (Intel Xeon).", "HSE06 relaxation and single point, in our DFT code (180 atoms): 804 s on 16 vCPUs (Intel Xeon).", "the molecule O₂ in each method, in our DFT code (2 atoms): 43 s on one H200.", "the molecule H₂ in each method, in our DFT code (2 atoms): 44 s on one H200.", "r²SCAN relaxation and single point, in our DFT code (180 atoms): 12 s on one H200.", "single points in r²SCAN, HSE06, DD-PBE0, HISS, with the search for lower states, in our DFT code (180 atoms): 145 s on one H200.", "single points in HSE06, with the search for lower states, in our DFT code (180 atoms): 40 s on one H200."]}